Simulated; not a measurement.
{"formula": "Pd2GaBi", "space_group": "Pmmn", "property": "relaxed structure and formation energy", "method": {"name": "r²SCAN", "program": "dft", "known_error": "On compounds other than oxides and halides in our tests, it missed measured formation enthalpies by 0.06 eV per atom and volumes by 1.6% on average. Its competing phases and elements may have used any of our builds. Put on one zero, their energies agreed within 0.13 meV per atom in nine of ten, but about one magnetic run in fifty ended in another state."}, "notes": ["A learned potential took the relaxation's first steps, and DFT finished it. No distortion of lower symmetry was looked for, except any that an order of spins or orbitals brings, so the crystal may be unstable against one.", "The values with spin–orbit coupling rest on a further run, with no atom moved. All the others leave it out. In our tests on four compounds of Pb, formation energies lay 0.12 eV per atom below measured enthalpies on average without the coupling, and 0.03 below with it.", "The hull is built from a list of measured and predicted phases of these elements, in the same method. Most of those were relaxed by a learned potential and then loosely by DFT, which in a few left the potential's cell as it was.", "In our tests the cohesive energies of 22 transition metals missed by 0.4 eV per atom on average, and a compound carries its elements' errors in proportion.", "Without spin–orbit coupling, which lowers free atoms of Tl, Pb, Bi and Po, the cohesive energy is too high.", "The states at the Fermi level are averaged over about 0.1 eV.", "The formation energy is relative to fcc Pd (ferromagnetic in r²SCAN, unlike the real metal; the moments lower that metal by about 10 meV per Pd atom), α-Ga and rhombohedral Bi.", "Our list of phases has no other structure of this formula, so none was compared."], "values": {"formation_energy_eV_per_atom": -0.417, "energy_above_hull_meV_per_atom": 69, "cohesive_energy_eV_per_atom": 3.75, "band_gap_eV": 0.0, "states_at_fermi_level_per_eV_per_atom": 0.38, "unenhanced_sommerfeld_coefficient_mJ_per_K2_per_mol_of_atoms": 0.89, "density_g_per_cm3": 10.59, "volume_Å3_per_atom": 19.28, "magnetic_order": "none", "formation_energy_with_spin_orbit_eV_per_atom": -0.385, "band_gap_with_spin_orbit_eV": 0.0, "states_at_fermi_level_with_spin_orbit_per_eV_per_atom": 0.4, "dimensions_of_bonding": 3, "is_polar": false, "nearest_neighbours_Å": {"Pd–Ga": 2.52, "Pd–Bi": 2.88}, "neighbours": {"Pd": "3 Ga (1 at 2.52 and 2 at 2.54 Å), 2 Pd at 2.84 and 2.94 Å and 3 Bi (2 at 2.88 and 1 at 2.94 Å)", "Ga": "6 Pd (2 at 2.52 and 4 at 2.54 Å) and 2 Bi at 3.46 Å", "Bi": "6 Pd (4 at 2.88 and 2 at 2.94 Å) and 2 Ga at 3.46 Å"}, "shortest_distances_of_other_pairs_Å": {"Bi–Bi": 3.74, "Ga–Ga": 3.85}, "lowest_mixture_of_other_formulas": [{"formula": "PdBi2", "space_group": "Fm-3m", "share_of_atoms": 0.375, "formation_energy_eV_per_atom": -0.214, "structure_is_from": "Alexandria"}, {"formula": "Pd2Ga", "space_group": "Pnma", "share_of_atoms": 0.375, "formation_energy_eV_per_atom": -0.645, "structure_is_from": "the Materials Project"}, {"formula": "PdGa", "space_group": "P2_13", "share_of_atoms": 0.25, "formation_energy_eV_per_atom": -0.656, "structure_is_from": "the Materials Project"}], "energy_above_that_mixture_meV_per_atom": 69}, "structure": {"origin_choice": 2, "cell": {"a": 4.095, "b": 5.777, "c": 6.518}, "sites": [["Pd", "4e", 0.25, 0.5046, 0.1961], ["Ga", "2a", 0.25, 0.25, 0.8831], ["Bi", "2b", 0.25, 0.75, 0.5917]], "relaxed_in": "r²SCAN", "before_relaxation": {"source": "a calculated one from the Alexandria database", "space_group": "Pmmn", "origin_choice": 2, "cell": {"a": 4.147, "b": 5.839, "c": 6.513}, "sites": [["Pd", "4e", 0.25, 0.5031, 0.1919], ["Ga", "2a", 0.25, 0.25, 0.8736], ["Bi", "2b", 0.25, 0.75, 0.5897]]}}, "notes_on_the_results": {"notes": ["The PdBi₂ in the mixture lies 18 meV per atom below a measured form, which is in space group C2/m (COD 9012855).", "No lower state came from starting with parallel spins."]}, "run_times": {"relaxation_and_ground_state": ["The learned potential PET-MAD, first guess at the structure, which DFT may not use (8 atoms): 14 s on 4 vCPUs (AMD EPYC).", "r²SCAN single point, 5 runs (8 atoms): from 9 s (210 k-points, light settings) to 16 s (560 k-points) on 4 vCPUs, summing to 60 s.", "r²SCAN relaxation, 2 runs (8 atoms): 11 s (240 k-points, 6 steps) and 11 s (560 k-points, 4 steps) on 16 vCPUs (AMD EPYC).", "r²SCAN single point with band energies (8 atoms, 280 k-points, bands at 246 k-points): 9 s on 16 vCPUs (AMD EPYC).", "r²SCAN single point with density of states (8 atoms, 128 k-points, 1,024-point k-mesh for the density of states): 16 s on 4 vCPUs (Intel Xeon).", "r²SCAN+SOC single point with density of states (8 atoms, 128 k-points, 1,024-point k-mesh for the density of states): 24 s on 16 vCPUs (AMD EPYC).", "Together these used 21 vCPU-minutes."]}}